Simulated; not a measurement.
{"material": "Cd(0001) on Ta₂C(01−11) (anti-CdI₂ structure)", "family": "metal films on conducting carbides and nitrides", "design": {"metal": "Cd(0001)", "substrate": "Ta2C(01-11)"}, "interface": "Cd(0001) on Ta₂C(01−11) (anti-CdI₂ structure)", "metal_structure": "hcp", "model": "A clean film on a clean face, at 0 K. It is strained to a common cell with at least six of its atoms to a layer, and never to a smaller one or a multiple of that, even where the two lattices match, so it usually meets the face at many different sites. The work of adhesion is the work to part them, or twice the metal's surface energy if that is less. The contact angle follows from it by the Young–Dupré equation.", "method": "r²SCAN+rVV10 with PAW at 450 eV, in the DFT code. The learned potential PET-MAD searched for the face's reconstruction and the film's placing, and DFT relaxed the lowest that it found, with the ceramic's lower half held and the film's outer layers rigid. There is no dipole correction. Each material's crystal and surface energy, and an insulator's band edges, were calculated once beforehand, and aren't among this design's timed runs.", "check_against_measurements": {"summary": "The work of adhesion was compared with published wetting, mostly read at second hand (Samsonov 1980, Xiao 1996, Nicholas 1998, Frage 2002, and others). Nearly all is of liquid drops, whose works were divided by 0.78, the median ratio of the liquids' measured tensions to the calculated surface energies. Only six pairs on these crystals were scored, too few for a verdict. Changes between Ag, Cu, Co and Ni on TiN were 0.89 J/m² off, against 1.68 for predicting none. The one change of substrate was 2.7 J/m² off, against a single doubtful angle for Co on ZrN, so the least change is supported only for a change of metal. On TiN and TiC, Ag, Cu, Co and Sn came out 0.5 to 1.2 J/m² too high. Pairs that reacted in the laboratory or were disputed were left out, though some are allowed here, such as Co on TiC. The angle was not scored, and the height is unchecked. Those six are all on the rock salt structure. Two that were found later, Cu on Mo₂C and Ag on Ti₂SnC, were missed by 0.1 and 0.2 J/m². The second was calculated to wet fully, so its value is just twice silver's surface energy. The other structures are unchecked, as are films of Sb, Bi and compounds.", "properties": {"work of adhesion": {"bar": "missed, with an error in a change of 1.30 J/m² where at most 0.45 was allowed, on 4 independent changes where 8 were needed", "least_change_taken_as_resolved": "1.5 J/m²"}}}, "caution": "Some of these results are doubtful; see the notes after them.", "work_of_adhesion_J_per_m2": 0.92, "work_to_part_J_per_m2": 1.92, "work_to_part_before_sides_relax_J_per_m2": 2.6, "work_to_part_by_PET_MAD_J_per_m2": 1.65, "given_back_as_sides_relax_J_per_m2": {"film": 0.55, "ceramic": 0.14}, "contact_angle_degrees": 0, "metal_surface_energy_J_per_m2": 0.46, "ceramic_surface_energy_mean_of_both_faces_J_per_m2": 3.0, "first_layer_above_highest_ceramic_atom_angstrom": 2.46, "first_layer_to_nearest_ceramic_atom": {"Cd–Ta": {"least_angstrom": 2.89, "mean_angstrom": 3.18, "film_atoms": 14, "film_atoms_near_the_least": 11, "near_means_within_angstrom": 0.35}, "Cd–C": {"least_angstrom": 2.39, "mean_angstrom": 3.27, "film_atoms": 14, "film_atoms_near_the_least": 6, "near_means_within_angstrom": 0.35}}, "in_the_top_angstrom_of_a_cell_of_the_bare_face": "1 C and 2 Ta", "area_angstrom2": 104.6, "film_principal_strains": [0.0074, -0.0287], "angle_as_laid_between_film_shortest_in_plane_bond_and_face_shortest_repeat_degrees": 15.6, "k_mesh": [4, 2, 1], "crystals": ["Ta₂C is indexed in P-3m1, with a = 3.103 Å, c = 4.933 Å, as DFT relaxed it. It started from the Crystallography Open Database's entry 8101059, which PET-MAD relaxed first."], "structure_relaxed_by_PET_MAD": {"cell_angstrom": [[1.551, 5.617, 0.0], [-17.066, 5.617, 0.0], [0.0, 0.0, 29.816]], "elements": ["Ta", "Ta", "Ta", "Ta", "Ta", "Ta", "C", "C", "C", "C", "C", "C", "Ta", "Ta", "Ta", "Ta", "Ta", "Ta", "Ta", "Ta", "Ta", "Ta", "Ta", "Ta", "C", "C", "C", "C", "C", "C", "Ta", "Ta", "Ta", "Ta", "Ta", "Ta", "Ta", "Ta", "Ta", "Ta", "Ta", "Ta", "C", "C", "C", "C", "C", "C", "Ta", "Ta", "Ta", "Ta", "Ta", "Ta", "Ta", "Ta", "Ta", "Ta", "Ta", "Ta", "C", "C", "C", "C", "C", "C", "Ta", "Ta", "Ta", "Ta", "Ta", "Ta", "Cd", "Cd", "Cd", "Cd", "Cd", "Cd", "Cd", "Cd", "Cd", "Cd", "Cd", "Cd", "Cd", "Cd", "Cd", "Cd", "Cd", "Cd", "Cd", "Cd", "Cd", "Cd", "Cd", "Cd", "Cd", "Cd", "Cd", "Cd", "Cd", "Cd", "Cd", "Cd", "Cd", "Cd", "Cd", "Cd", "Cd", "Cd", "Cd", "Cd", "Cd", "Cd", "Cd", "Cd", "Cd", "Cd", "Cd", "Cd", "Cd", "Cd", "Cd", "Cd", "Cd", "Cd", "Cd", "Cd"], "positions_angstrom": [[-12.411, 6.671, 5.564], [-9.308, 6.671, 5.564], [-6.205, 6.671, 5.564], [-3.102, 6.671, 5.564], [-15.514, 6.671, 5.564], [-1.551, 1.054, 5.564], [-13.962, 8.163, 5.5], [-10.86, 8.163, 5.5], [-7.757, 8.163, 5.5], [-6.205, 2.546, 5.5], [0.0, 2.546, 5.5], [-3.103, 2.546, 5.5], [-12.411, 9.642, 5.847], [-10.86, 4.025, 5.847], [-7.757, 4.025, 5.847], [-4.654, 4.025, 5.847], [-15.514, 9.642, 5.847], [-1.551, 4.025, 5.847], [-13.963, 7.942, 7.819], [-10.86, 7.942, 7.819], [-7.757, 7.942, 7.819], [-6.206, 2.325, 7.819], [-0.0, 2.325, 7.819], [-3.103, 2.325, 7.819], [-12.411, 9.474, 7.987], [-10.86, 3.856, 7.987], [-7.757, 3.856, 7.987], [-4.654, 3.856, 7.987], [-15.514, 9.474, 7.987], [-1.551, 3.856, 7.987], [-15.514, 5.385, 8.174], [-12.411, 5.385, 8.174], [-9.308, 5.385, 8.174], [-6.206, 5.385, 8.174], [0.0, 5.385, 8.174], [-3.103, 5.385, 8.174], [-12.407, 9.24, 10.195], [-10.856, 3.624, 10.183], [-7.759, 3.616, 10.19], [-4.658, 3.61, 10.187], [-15.515, 9.238, 10.188], [-1.554, 3.616, 10.183], [-15.51, 5.161, 10.369], [-12.408, 5.162, 10.376], [-9.306, 5.158, 10.382], [-6.205, 5.147, 10.381], [-0.003, 5.153, 10.377], [-3.107, 5.148, 10.377], [-13.958, 6.689, 10.523], [-10.859, 6.685, 10.518], [-7.753, 6.675, 10.508], [-4.658, 6.673, 10.511], [-0.003, 1.063, 10.511], [-3.111, 1.056, 10.508], [-13.964, 10.618, 12.504], [-12.392, 4.993, 12.518], [-9.3, 4.987, 12.537], [-6.206, 4.978, 12.538], [-0.009, 4.983, 12.526], [-3.113, 4.974, 12.524], [-13.958, 6.525, 12.732], [-10.848, 6.514, 12.726], [-7.741, 6.489, 12.719], [-4.653, 6.471, 12.722], [-0.011, 0.878, 12.73], [-1.567, 6.473, 12.716], [-12.401, 7.988, 12.943], [-9.274, 7.975, 12.862], [-6.184, 7.959, 12.896], [-4.664, 2.337, 12.903], [-15.542, 7.97, 12.891], [-1.586, 2.348, 12.877], [-27.623, 14.829, 15.222], [-29.376, 17.091, 15.05], [-21.79, 11.941, 15.292], [-24.645, 14.849, 15.244], [-26.156, 17.439, 15.169], [-29.584, 13.326, 16.684], [-14.234, 9.448, 15.155], [-15.959, 11.909, 15.204], [-18.643, 14.864, 15.257], [-21.646, 14.886, 15.247], [-24.735, 11.907, 15.241], [-13.958, 13.072, 16.7], [-15.696, 14.9, 15.219], [-18.852, 11.963, 15.223], [-25.706, 13.61, 17.841], [-27.819, 15.669, 18.166], [-20.802, 12.424, 18.717], [-22.846, 14.361, 18.0], [-24.9, 16.433, 17.92], [-28.254, 12.786, 19.081], [-30.805, 15.01, 18.678], [-15.853, 11.353, 18.301], [-18.014, 13.319, 18.408], [-20.083, 15.305, 17.874], [-23.683, 11.611, 18.766], [-29.759, 17.666, 19.022], [-15.206, 14.256, 18.972], [-18.727, 10.49, 17.81], [-27.391, 14.099, 21.53], [-29.496, 16.106, 21.53], [-22.404, 12.896, 21.53], [-24.51, 14.902, 21.53], [-26.615, 16.908, 21.53], [-30.272, 13.297, 21.53], [-15.312, 9.686, 21.53], [-17.417, 11.692, 21.53], [-19.523, 13.698, 21.53], [-21.628, 15.704, 21.53], [-25.285, 12.093, 21.53], [-14.536, 12.494, 21.53], [-16.642, 14.501, 21.53], [-20.298, 10.89, 21.53], [-25.728, 13.698, 24.316], [-27.834, 15.704, 24.316], [-20.742, 12.494, 24.316], [-22.847, 14.501, 24.316], [-24.953, 16.507, 24.316], [-28.61, 12.896, 24.316], [-30.715, 14.902, 24.316], [-15.755, 11.291, 24.316], [-17.861, 13.297, 24.316], [-19.966, 15.303, 24.316], [-23.623, 11.692, 24.316], [-29.94, 17.71, 24.316], [-14.979, 14.099, 24.316], [-18.636, 10.488, 24.316]]}, "structure_relaxed_by_DFT": {"cell_angstrom": [[1.551, 5.617, 0.0], [-17.066, 5.617, 0.0], [0.0, 0.0, 29.816]], "elements": ["Ta", "Ta", "Ta", "Ta", "Ta", "Ta", "C", "C", "C", "C", "C", "C", "Ta", "Ta", "Ta", "Ta", "Ta", "Ta", "Ta", "Ta", "Ta", "Ta", "Ta", "Ta", "C", "C", "C", "C", "C", "C", "Ta", "Ta", "Ta", "Ta", "Ta", "Ta", "Ta", "Ta", "Ta", "Ta", "Ta", "Ta", "C", "C", "C", "C", "C", "C", "Ta", "Ta", "Ta", "Ta", "Ta", "Ta", "Ta", "Ta", "Ta", "Ta", "Ta", "Ta", "C", "C", "C", "C", "C", "C", "Ta", "Ta", "Ta", "Ta", "Ta", "Ta", "Cd", "Cd", "Cd", "Cd", "Cd", "Cd", "Cd", "Cd", "Cd", "Cd", "Cd", "Cd", "Cd", "Cd", "Cd", "Cd", "Cd", "Cd", "Cd", "Cd", "Cd", "Cd", "Cd", "Cd", "Cd", "Cd", "Cd", "Cd", "Cd", "Cd", "Cd", "Cd", "Cd", "Cd", "Cd", "Cd", "Cd", "Cd", "Cd", "Cd", "Cd", "Cd", "Cd", "Cd", "Cd", "Cd", "Cd", "Cd", "Cd", "Cd", "Cd", "Cd", "Cd", "Cd", "Cd", "Cd"], "positions_angstrom": [[-12.411, 6.671, 5.564], [-9.308, 6.671, 5.564], [-6.205, 6.671, 5.564], [-3.102, 6.671, 5.564], [-15.514, 6.671, 5.564], [-1.551, 1.054, 5.564], [-13.962, 8.163, 5.5], [-10.86, 8.163, 5.5], [-7.757, 8.163, 5.5], [-6.205, 2.546, 5.5], [0.0, 2.546, 5.5], [-3.103, 2.546, 5.5], [-12.411, 9.642, 5.847], [-10.86, 4.025, 5.847], [-7.757, 4.025, 5.847], [-4.654, 4.025, 5.847], [-15.514, 9.642, 5.847], [-1.551, 4.025, 5.847], [-13.963, 7.942, 7.819], [-10.86, 7.942, 7.819], [-7.757, 7.942, 7.819], [-6.206, 2.325, 7.819], [-0.0, 2.325, 7.819], [-3.103, 2.325, 7.819], [-12.411, 9.474, 7.987], [-10.86, 3.856, 7.987], [-7.757, 3.856, 7.987], [-4.654, 3.856, 7.987], [-15.514, 9.474, 7.987], [-1.551, 3.856, 7.987], [-15.514, 5.385, 8.174], [-12.411, 5.385, 8.174], [-9.308, 5.385, 8.174], [-6.206, 5.385, 8.174], [0.0, 5.385, 8.174], [-3.103, 5.385, 8.174], [-12.411, 9.243, 10.161], [-10.858, 3.625, 10.156], [-7.76, 3.618, 10.164], [-4.662, 3.616, 10.16], [-15.517, 9.242, 10.155], [-1.557, 3.618, 10.153], [-15.518, 5.174, 10.341], [-12.411, 5.173, 10.35], [-9.309, 5.168, 10.353], [-6.211, 5.16, 10.356], [-0.011, 5.165, 10.344], [-3.114, 5.161, 10.344], [-13.962, 6.706, 10.507], [-10.861, 6.707, 10.504], [-7.757, 6.699, 10.505], [-4.665, 6.698, 10.508], [-0.016, 1.086, 10.494], [-3.12, 1.08, 10.497], [-13.972, 10.624, 12.46], [-12.392, 4.994, 12.475], [-9.304, 4.987, 12.483], [-6.212, 4.973, 12.492], [-0.017, 4.981, 12.473], [-3.118, 4.97, 12.468], [-13.972, 6.515, 12.711], [-10.858, 6.499, 12.712], [-7.758, 6.471, 12.715], [-4.668, 6.453, 12.713], [-0.025, 0.87, 12.699], [-1.584, 6.456, 12.699], [-12.413, 7.986, 12.909], [-9.288, 7.966, 12.866], [-6.203, 7.947, 12.914], [-4.682, 2.326, 12.907], [-15.561, 7.975, 12.858], [-1.61, 2.342, 12.868], [-27.691, 14.796, 15.167], [-29.406, 17.092, 15.007], [-21.783, 11.862, 15.228], [-24.7, 14.83, 15.196], [-26.232, 17.382, 15.139], [-29.631, 13.353, 16.669], [-14.234, 9.402, 15.071], [-15.875, 11.84, 15.112], [-18.661, 14.86, 15.189], [-21.683, 14.852, 15.227], [-24.776, 11.853, 15.226], [-13.983, 13.103, 16.675], [-15.71, 14.88, 15.162], [-18.786, 11.908, 15.164], [-25.583, 13.625, 17.949], [-27.728, 15.582, 18.274], [-20.752, 12.41, 18.731], [-22.762, 14.413, 18.155], [-24.812, 16.438, 17.862], [-28.228, 12.726, 18.983], [-30.792, 14.961, 18.773], [-15.826, 11.371, 18.261], [-18.008, 13.332, 18.701], [-20.028, 15.313, 17.831], [-23.597, 11.624, 18.779], [-29.722, 17.624, 18.91], [-15.195, 14.29, 18.912], [-18.716, 10.491, 17.752], [-27.388, 14.074, 21.444], [-29.494, 16.08, 21.444], [-22.402, 12.871, 21.444], [-24.507, 14.877, 21.444], [-26.613, 16.883, 21.444], [-30.27, 13.272, 21.444], [-15.31, 9.661, 21.444], [-17.415, 11.667, 21.444], [-19.52, 13.673, 21.444], [-21.626, 15.679, 21.444], [-25.283, 12.068, 21.444], [-14.534, 12.469, 21.444], [-16.639, 14.476, 21.444], [-20.296, 10.864, 21.444], [-25.726, 13.673, 24.23], [-27.832, 15.679, 24.23], [-20.74, 12.469, 24.23], [-22.845, 14.476, 24.23], [-24.95, 16.482, 24.23], [-28.607, 12.871, 24.23], [-30.713, 14.877, 24.23], [-15.753, 11.266, 24.23], [-17.858, 13.272, 24.23], [-19.964, 15.278, 24.23], [-23.621, 11.667, 24.23], [-29.937, 17.685, 24.23], [-14.977, 14.074, 24.23], [-18.634, 10.463, 24.23]]}, "work_of_adhesion_is_capped": "The calculated work to part is larger than the metal's own work of cohesion, so the work of adhesion is the latter. The work to part is the interface's, and a margin of under about 0.1 J/m² doesn't settle which would break first.", "notes_on_the_results": {"warnings": ["The first layer's atoms have moved sideways against one another by 0.9 Å in rms, so that layer has turned or rearranged under the rest of the film, and the results are for that structure. In PET-MAD this placing takes 1.65 J/m² to part, against a median of 1.64 for all 16."]}, "run_times": ["search of a film's placings with PET-MAD (128 atoms): 114 s on 16 vCPUs (AMD EPYC).", "r²SCAN+rVV10 relaxation of a slab, 6 runs (56 to 128 atoms): 87 to 1,423 s each on 16 vCPUs (AMD EPYC, Intel Xeon)."]}